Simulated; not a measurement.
{"formula": "Zr4CTe5", "space_group": "C2/m", "property": "band gap", "method": {"name": "HSE06, without phonons or spin–orbit coupling", "program": "dft", "known_error": "In our tests HSE06 closed several narrow gaps, of up to 0.3 eV, and an optical one of 0.75 eV. A zero can also be false where the real crystal has a lower symmetry."}, "notes": ["The calculation keeps the crystal's symmetry, so it could miss a gap that needs orbitals or charges to order, or atoms to pair."], "values": {"band_gap_eV": 0.0, "band_gap_with_spin_orbit_eV": null}, "structure": {"cell": {"a": 17.272, "b": 3.727, "c": 7.909, "beta": 102.39}, "sites": [["Zr", "4i", 0.1373, 0, 0.0679], ["Zr", "4i", 0.4984, 0, 0.2028], ["C", "2a", 0, 0, 0], ["Te", "2c", 0, 0, 0.5], ["Te", "4i", 0.3279, 0, 0.184], ["Te", "4i", 0.3343, 0, 0.6535]], "relaxed_in": "r²SCAN+rVV10", "starting_structure": "a calculated one from the Alexandria database"}, "ground_state": {"method": "r²SCAN+rVV10", "program": "dft", "energy_above_hull_meV_per_atom": 75, "band_gap_eV": 0.0, "band_gap_with_spin_orbit_eV": 0.0, "magnetic_order": "none"}, "notes_on_the_results": {"notes": ["HSE06 with spin–orbit coupling wasn't run, since so plain a metal would have no gap with it either."]}, "run_times": {"this_property": ["HSE06 single point with band energies (10 atoms, 80 k-points, bands at 5 k-points): 40 s on 16 vCPUs (AMD EPYC)."]}}